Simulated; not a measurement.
{"property": "adsorption energy", "adsorbate": "SiMe3Cl", "adsorbate_name": "chlorotrimethylsilane", "adsorbate_formula": "C3H9ClSi", "surface": "bare θ-TaN(0001), ending in Ta", "series": ["Adsorption of trimethylsilyl compounds, Me3SiX, on bare θ-TaN(0001), ending in Ta, changing the group X", "Adsorption of SiMe3Cl on the bare close-packed faces of TiN, TaN and WC, changing the compound"], "definition": "The energy of the slab with one adsorbate, less those of the relaxed clean slab and the free adsorbate, so that a negative one means binding. It has no zero-point, thermal or spin–orbit term.", "method": "Plane-wave PAW DFT, with a dipole correction and Gaussian smearing of 0.2 eV, extrapolated to none. r²SCAN+rVV10 relaxed the slabs at a cutoff of 570 eV with a shifted 2×2 mesh, and their energies are single points with a shifted 3×3 mesh. rev-vdW-DF2 and vdW-DF2 each relaxed the lowest structure and its references again, with no search of its own (so a looser form may be lower in it) and with the slab scaled to its own lattice, at 510 eV (570 for vdW-DF2). The free adsorbate is in a box, at Γ with 0.01 eV of smearing, relaxed from a conformer that the learned potential OrbMol chose. The DFT code's cutoffs are the middle of a smooth edge, and its single points have its search for lower electronic states. The slab's runs have no spin.", "slab": "The slab was cut from the bulk crystal, with 7 atomic layers, and Ta outermost on both sides. The lowest 3 are held at the bulk's places. Its cell has 48 Ta and 36 N, and one adsorbate on one side, which is 1.12 per nm².", "search": "The learned potential PET-MAD with D3 and another learned potential proposed poses from 240 starts and 48 further moves. DFT took a few steps in 10 trials, and went on to relax 6. The search was for the whole molecule, and didn't look for its reactions, whose products may lie much lower. Starts were put in contact, so a barrier may lie between the gas and a structure here.", "known_errors": "Against 5 measured energies of small molecules on RuO₂, IrO₂ and TiN, r²SCAN+rVV10 failed our check. It missed them by 0.47 eV on average (41% of their mean), mostly binding too strongly. The other methods' errors in the energies were 31% in rev-vdW-DF2, 17% in vdW-DF2 and 36% in RPBE. None of those adsorbates had Cl or Si. Against the RPA on its own structures, on Cu, Ru, Mo and TiN, r²SCAN+rVV10 bound molecules more strongly by 0.42 eV on average (44%, in 38 cases), and atoms and radicals by 0.45 eV (12%, in 17). rev-vdW-DF2 did so by 21% and 13%. In 70 random cases, two searches that were at least as thorough as this one differed by over 0.05 eV in five (by up to 1.2 eV, or about 50%), and in a sixth only one of them found a minimum with the molecule whole. So a lower structure is missed in a few per cent or more. In 25 cases, 1.3 to 2 times the area moved the energy by 0.02 eV on average (1%), and 0.19 at most. On ten metallic faces two more held layers moved CO's and O's energies by 0.06 eV on average (2%), and by 0.13 at most.", "notes": ["θ-TaN has the structure of WC, and isn't the usual hexagonal phase, ε. Barrier films are mostly cubic or amorphous.", "The energies here count from a higher, metastable form."], "adsorption_energy_eV": {"r²SCAN+rVV10": -0.99, "rev-vdW-DF2": null, "vdW-DF2": -0.42}, "why_null": {"rev-vdW-DF2": "It didn't keep this form in that functional. It is split into C3H9Si (bonded to the surface's Ta) and Cl (bonded to the surface's Ta). Within the adsorbate 1 Si–Cl bond opened."}, "agreement": "The 2 functionals agree on the sign. They span 0.57 eV, or 58% of r²SCAN+rVV10's value.", "lower_product_from_another_start": {"about": "So in r²SCAN+rVV10 the whole adsorbate is at best metastable. The barrier to this wasn't calculated and may be high, and other products may lie lower.", "binding": "It is split into C2H6Si (bonded to the surface's Ta), CH3 (bonded to the surface's Ta) and Cl (bonded to the surface's Ta). Within the adsorbate 1 Si–C and 1 Si–Cl bonds opened.", "energy_from_the_same_zero_eV": {"r²SCAN+rVV10": -3.77, "rev-vdW-DF2": -3.4, "vdW-DF2": -1.87}}, "log10_of_the_desorption_rate_per_s": {"about": "Only an estimate, which takes the binding energy for the barrier. Its prefactor of 1e16 per second is assumed, and could be off by two or three powers of ten. Each 0.1 eV of error in the energy is about another, and r²SCAN+rVV10 mostly binds too strongly, so the true rate is probably higher, and may lie outside the range. A reaction may come first.", "150 °C": {"r²SCAN+rVV10": 4, "range_over_the_functionals": [4, 11]}, "300 °C": {"r²SCAN+rVV10": 7, "range_over_the_functionals": [7, 12]}}, "in_r²SCAN+rVV10": {"geometry": {"about": "A bond here is a distance within 0.4 Å of the sum of two covalent radii, or 0.3 Å with H.", "binding": "Its Cl is bonded to 3 Ta of the surface, in a hollow with an atom of the next layer beneath it.", "bonds_to_the_surface": {"adsorbate Cl (which had bonds to 1 Si) to surface Ta (which had 3 N among its neighbours)": {"ang": [2.56, 2.59, 2.59], "bond_index_ICOBI": [0.32, 0.32, 0.29]}}, "height_of_its_lowest_Cl_over_the_outermost_Ta_ang": 1.89, "its_most_changed_bonds_free_and_adsorbed_ang": {"Si–Cl": [[2.081, 2.28]], "Si–C": [[1.859, 1.839], [1.859, 1.841], [1.859, 1.85]]}, "largest_move_in_the_slab_but_for_H_ang": {"Ta": 0.07}, "shortest_distance_to_its_periodic_images_ang": 5.95}, "parts_of_the_energy_eV": {"straining_the_slab": 0.12, "straining_the_adsorbate": 0.34, "between_its_periodic_images_without_the_slab": 0.01, "joining_the_two_in_those_shapes": -1.46}, "rVV10's_term_within_the_whole_eV": -0.51, "bader_charges_e": {"net_on_the_adsorbate's_atoms": -0.15, "at_its_closest_bonds_before_and_after": {"adsorbate Cl (which had bonds to 1 Si)": [-0.81, -0.9], "surface Ta (which had 3 N among its neighbours)": [0.79, 0.86]}}, "dipole_of_the_free_adsorbate_debye": 2.26, "work_function_clean_and_covered_eV": [5.23, 2.98], "d_band_centre_of_the_clean_site_from_the_fermi_level_eV": {"Ta": 1.42}, "other_relaxed_structures": [{"binding": "Its Cl is bonded to 3 Ta of the surface, in a hollow with no atom of the next layer beneath it.", "closest_bonds": ["adsorbate Cl (which had bonds to 1 Si) to surface Ta (which had 3 N among its neighbours), 2.61 Å", "adsorbate Cl (which had bonds to 1 Si) to surface Ta (which had 3 N among its neighbours), 2.71 Å"], "energy_from_the_same_zero_eV": -0.95}, {"binding": "3 of its H are each bonded to 1 Ta of the surface; 3 of its C are each bonded to 1 Ta of the surface; its Si is bonded to 3 Ta of the surface.", "closest_bonds": ["adsorbate H (which had bonds to 1 C) to surface Ta (which had 3 N among its neighbours), 2.03 Å", "adsorbate H (which had bonds to 1 C) to surface Ta (which had 3 N among its neighbours), 2.03 Å"], "energy_from_the_same_zero_eV": -0.45}], "structure": {"about": "In Å, from the slab's nearest atom, with z along the outward normal.", "cell_ang": [[10.15, 0.0, 0.0], [-5.075, 8.79, 0.0], [0.0, 0.0, 30.0]], "adsorbate": ["Si -2.00 -0.89 3.96", "C -0.91 -2.37 3.90", "H -0.75 -2.75 4.92", "H -1.35 -3.17 3.29", "H 0.06 -2.12 3.48", "C -3.82 -1.15 4.07", "H -4.10 -1.39 5.10", "H -4.36 -0.25 3.77", "H -4.14 -1.97 3.42", "C -1.35 0.53 4.95", "H -1.94 1.43 4.77", "H -1.39 0.30 6.01", "H -0.31 0.74 4.68", "Cl -1.73 0.00 1.89"], "nearest_atoms_of_the_slab": ["Ta 0.00 0.00 0.00", "Ta -2.63 -1.51 -0.01", "Ta -2.64 1.53 0.00", "N -1.76 0.00 -1.45", "Ta -0.05 -2.95 -0.01", "Ta -5.14 -2.92 -0.01", "Ta -2.60 -4.38 -0.01", "Ta -5.17 0.00 -0.01", "Ta -0.05 2.95 -0.01", "Ta 2.47 -1.47 -0.01"]}}, "as_the_other_functionals_relaxed_it": {"vdW-DF2": {"lattice_longer_by_percent": 2.7, "binding": "Its Cl is bonded to 1 Ta of the surface.", "bond_from_its_Cl_to_Ta_ang": 2.88}}, "orbital_levels_from_the_vacuum_eV": {"about": "An empty level within 1.2 eV of the vacuum is left out.", "r²SCAN+rVV10": {"free_adsorbate": {"highest_filled": -7.3}}}, "runs_below": "They are those on the slab with its adsorbate, and any that ran out of memory. The references' had like inputs, and are left out with their warnings. The first steps were stopped after six on purpose, which the DFT code can call a failure.", "run_times": ["relaxations with a learned potential, and not DFT (98 atoms): 11 s on one shared H100.", "search for poses with the learned potential PET-MAD-S 1.6.0 and D3 (98 atoms): 645 s on 16 vCPUs (Intel Xeon).", "r²SCAN+rVV10 first steps from several poses in the DFT code, 3 runs (98 atoms): 735 to 1,870 s each on 8 vCPUs (AMD EPYC).", "r²SCAN+rVV10 relaxation, 5 runs (98 atoms): 180 to 1,268 s each on 8 vCPUs (AMD EPYC).", "run in the DFT code that needed more memory, 3 runs: 762 to 1,085 s each on 8 vCPUs (AMD EPYC).", "r²SCAN+rVV10 single point, 2 runs (98 atoms): 453 to 701 s each on 16 vCPUs (AMD EPYC).", "r²SCAN+rVV10 single point, 5 runs (98 atoms): 849 to 886 s each on 8 vCPUs (AMD EPYC).", "rev-vdW-DF2 relaxation, 2 runs (98 atoms): 252 to 1,657 s each on 8 vCPUs (AMD EPYC).", "rev-vdW-DF2 single point, 2 runs (98 atoms): 239 to 276 s each on 8 vCPUs (AMD EPYC).", "vdW-DF2 relaxation, 2 runs (98 atoms): 450 to 2,508 s each on 8 vCPUs (AMD EPYC).", "vdW-DF2 single point, 2 runs (98 atoms): 246 to 321 s each on 8 vCPUs (AMD EPYC)."]}